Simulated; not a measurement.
{"material": "amorphous P₀.₈Ta₀.₂O₂.₅ on GaN", "family": "amorphous insulators on GaN and silicon carbide", "design": {"channel": "GaN", "host": "P", "guest": "Ta", "share": 0.2, "nitrogen": 0}, "what": "one cell of amorphous P₀.₈Ta₀.₂O₂.₅", "formula": "Ta6O75P24", "method": "Quenched from the melt with the learned potential PET-MAD, which also gave the vibrations, and relaxed with its cell in r²SCAN (our DFT code). The gap with vibrations is from one snapshot, so its difference from the gap at rest is noisy. A gap is at Γ. It passes over one filled level for every 20 anions, and up to as many empty ones that are spread over fewer than ten atoms. The optical permittivity is from r²SCAN in VASP.", "check_against_measurements": {"summary": "Barriers for holes were compared with 18 photoemission values from three groups, mostly of simple oxides on GaN. A change of insulator within one group's values was 0.63 eV off, against 1.03 eV for predicting no change, but among the metal oxides alone it was hardly better than predicting no change. Barriers for electrons failed the same check (1.6 eV off, no better than no change), and oxynitrides, the interface's own dipole and the other properties are unchecked.", "properties": {"barrier for holes": {"bar": "missed, with an error in a change of 0.63 eV, where 0.5 was allowed and predicting no change gives 1.03", "least_change_taken_as_resolved": "0.65 eV"}}, "failed": {"barrier for electrons": "an error in a change of 1.63 eV, against a bar of 0.50 and 1.60 for predicting no change"}}, "known_limit": "Against 12 measured cases on GaN and SiC, ten of this method's conduction edges were within about 0.8 eV, as often high as low. MgO's was about 3 eV too low, and that of an oxide of Al and Ti 1.5 eV too high. So a change in the barrier for electrons between insulators was no better than predicting none.", "caveats": ["By our own rule, a cell is partly crystallised if its cations' strongest Bragg peak is over half a perfect crystal's. Glassy ones have 0.15 to 0.4 of it, and some lie between.", "The hybrid's gaps of these glasses can miss those of real films by about 2 eV either way. Silica's is 9.9 eV against a measured 8.9 (Afanas'ev and Stesmans, 2000), and MgO's barriers on GaN are 2.3 eV for holes and 0.1 for electrons, against a measured 1.2 and 2.8 (Supardan and colleagues, 2019)."], "quench_ps": 14.1, "partly_crystallised": false, "density_g_cm3": 2.644, "optical_permittivity_zz": 2.077, "gap_ev": {"r2scan": 3.889, "hse06": 5.086, "dielectric_dependent_pbe0": 8.181, "dielectric_dependent_pbe0_with_vibrations": 8.1}, "cations": {"P": {"anions_around": 4.0, "median_bond_angstrom": 1.56}, "Ta": {"anions_around": 6.0, "median_bond_angstrom": 2.004}}, "largest_force_left_ev_angstrom": 0.316, "structure_from_learned_potential": {"lattice_angstrom": [[12.503, 0.0, 0.0], [0.0, 12.503, 0.0], [0.0, 0.0, 12.503]], "sites_fractional": [["O", 0.4128, 0.4587, 0.3138], ["P", 0.7607, 0.6527, 0.1204], ["Ta", 0.2241, 0.6685, 0.111], ["O", 0.7614, 0.9153, 0.544], ["P", 0.0681, 0.8789, 0.0761], ["P", 0.9816, 0.2726, 0.4556], ["O", 0.9651, 0.714, 0.2422], ["O", 0.2687, 0.5008, 0.5442], ["O", 0.8607, 0.0614, 0.434], ["O", 0.1466, 0.7416, 0.5986], ["O", 0.9595, 0.8978, 0.0424], ["O", 0.8806, 0.7367, 0.44], ["O", 0.6506, 0.1577, 0.2034], ["Ta", 0.5375, 0.045, 0.2262], ["O", 0.841, 0.0749, 0.6379], ["O", 0.1792, 0.5822, 0.2297], ["P", 0.3482, 0.9132, 0.7685], ["Ta", 0.9199, 0.621, 0.3333], ["P", 0.7189, 0.8548, 0.2249], ["P", 0.1115, 0.5235, 0.3182], ["O", 0.3699, 0.3154, 0.5072], ["O", 0.3437, 0.6771, 0.5974], ["O", 0.386, 0.2199, 0.6791], ["O", 0.1043, 0.7593, 0.0843], ["O", 0.429, 0.1659, 0.2054], ["P", 0.7299, 0.0046, 0.6277], ["P", 0.9181, 0.0698, 0.5397], ["O", 0.6883, 0.9682, 0.7286], ["O", 0.2561, 0.0908, 0.9415], ["O", 0.5928, 0.4406, 0.4146], ["O", 0.5425, 0.2524, 0.5802], ["O", 0.8052, 0.5013, 0.3927], ["O", 0.9863, 0.1755, 0.5412], ["O", 0.5429, 0.2883, 0.0969], ["O", 0.027, 0.2323, 0.3471], ["P", 0.6624, 0.2171, 0.5591], ["O", 0.9561, 0.0624, 0.2185], ["P", 0.3483, 0.535, 0.9958], ["Ta", 0.8786, 0.885, 0.4412], ["O", 0.6451, 0.9315, 0.1711], ["O", 0.5503, 0.6102, 0.3287], ["O", 0.3058, 0.857, 0.6618], ["O", 0.6939, 0.3492, 0.2307], ["Ta", 0.732, 0.3771, 0.3732], ["P", 0.1459, 0.1844, 0.3196], ["O", 0.0559, 0.3527, 0.5077], ["O", 0.7721, 0.7825, 0.139], ["O", 0.3629, 0.2353, 0.0198], ["O", 0.0705, 0.603, 0.4032], ["P", 0.6661, 0.2605, 0.1368], ["O", 0.6269, 0.6428, 0.1406], ["O", 0.2229, 0.5493, 0.0035], ["O", 0.1069, 0.9253, 0.1894], ["O", 0.5608, 0.0287, 0.3605], ["O", 0.7928, 0.9004, 0.3072], ["P", 0.4588, 0.192, 0.0878], ["O", 0.7984, 0.5993, 0.2223], ["P", 0.1683, 0.0062, 0.9044], ["P", 0.3843, 0.8283, 0.2577], ["O", 0.6584, 0.0895, 0.5637], ["O", 0.2126, 0.113, 0.709], ["O", 0.3833, 0.8075, 0.3721], ["P", 0.3222, 0.7169, 0.8695], ["O", 0.4153, 0.9366, 0.2116], ["O", 0.3984, 0.8079, 0.8296], ["O", 0.2404, 0.9281, 0.8316], ["O", 0.1848, 0.2154, 0.2155], ["O", 0.3987, 0.4327, 0.9798], ["O", 0.1607, 0.2684, 0.9957], ["O", 0.4213, 0.5064, 0.6814], ["P", 0.0358, 0.9949, 0.2682], ["O", 0.4066, 0.1141, 0.5017], ["P", 0.4936, 0.5049, 0.3829], ["O", 0.183, 0.4354, 0.3643], ["O", 0.285, 0.2598, 0.8357], ["O", 0.2064, 0.2217, 0.4214], ["O", 0.4774, 0.7514, 0.1986], ["O", 0.0679, 0.0409, 0.8604], ["O", 0.453, 0.5621, 0.4876], ["O", 0.3751, 0.6092, 0.093], ["O", 0.9767, 0.9621, 0.5502], ["O", 0.8707, 0.3078, 0.4305], ["O", 0.1623, 0.9329, 0.0074], ["P", 0.2499, 0.7435, 0.6495], ["P", 0.4253, 0.2131, 0.5581], ["P", 0.3728, 0.5523, 0.5868], ["O", 0.7437, 0.2697, 0.0518], ["O", 0.6501, 0.77, 0.2951], ["O", 0.2116, 0.3066, 0.6488], ["O", 0.5085, 0.0924, 0.0447], ["O", 0.7363, 0.2705, 0.6312], ["O", 0.7884, 0.6208, 0.0136], ["O", 0.2655, 0.7514, 0.968], ["P", 0.5719, 0.6893, 0.2398], ["P", 0.2658, 0.216, 0.7177], ["O", 0.1256, 0.0593, 0.3366], ["O", 0.0005, 0.9091, 0.3505], ["P", 0.2555, 0.2187, 0.9535], ["O", 0.4232, 0.9992, 0.7571], ["Ta", 0.2212, 0.3572, 0.5003], ["O", 0.2881, 0.7824, 0.1934], ["O", 0.6764, 0.2454, 0.4393], ["O", 0.0046, 0.4879, 0.2696], ["O", 0.2445, 0.6983, 0.7717], ["O", 0.383, 0.6123, 0.8902]]}, "structure_after_r2scan": {"lattice_angstrom": [[12.836, -0.044, -1.011], [-0.044, 12.574, 0.004], [-1.011, 0.004, 11.866]], "sites_fractional": [["O", 0.4345, 0.4917, 0.3523], ["P", 0.6741, 0.6437, 0.1477], ["Ta", 0.2074, 0.6788, 0.0975], ["O", 0.797, 0.9302, 0.5263], ["P", 0.0586, 0.8882, 0.0125], ["P", 0.9992, 0.2725, 0.4398], ["O", 0.9282, 0.7105, 0.2064], ["O", 0.2939, 0.4847, 0.53], ["O", 0.885, 0.0701, 0.4089], ["O", 0.1704, 0.7369, 0.5801], ["O", 0.9588, 0.907, 0.9415], ["O", 0.9003, 0.7472, 0.4255], ["O", 0.61, 0.1581, 0.2989], ["Ta", 0.5023, 0.0407, 0.2916], ["O", 0.8919, 0.088, 0.6246], ["O", 0.1356, 0.5916, 0.1913], ["P", 0.3688, 0.909, 0.7797], ["Ta", 0.9112, 0.6277, 0.3165], ["P", 0.6734, 0.8592, 0.2368], ["P", 0.0915, 0.5334, 0.2891], ["O", 0.3825, 0.3067, 0.4533], ["O", 0.3601, 0.6599, 0.6074], ["O", 0.418, 0.1739, 0.6098], ["O", 0.0937, 0.7697, 0.0312], ["O", 0.3812, 0.2245, 0.2], ["P", 0.7825, 0.0158, 0.6178], ["P", 0.9546, 0.0741, 0.5237], ["O", 0.7606, 0.9791, 0.726], ["O", 0.2691, 0.0927, 0.9222], ["O", 0.6237, 0.4637, 0.4617], ["O", 0.5629, 0.2393, 0.5133], ["O", 0.8316, 0.5086, 0.425], ["O", 0.029, 0.1749, 0.5266], ["O", 0.5522, 0.2727, 0.1282], ["O", 0.0055, 0.2362, 0.3166], ["P", 0.6699, 0.2157, 0.6055], ["O", 0.9192, 0.0494, 0.1532], ["P", 0.3479, 0.5437, 0.0322], ["Ta", 0.8954, 0.894, 0.4174], ["O", 0.5871, 0.9315, 0.191], ["O", 0.5544, 0.6452, 0.4295], ["O", 0.3388, 0.8434, 0.665], ["O", 0.6888, 0.3392, 0.2901], ["Ta", 0.754, 0.3913, 0.4314], ["P", 0.1073, 0.194, 0.2628], ["O", 0.0838, 0.354, 0.4807], ["O", 0.6868, 0.7726, 0.1447], ["O", 0.3978, 0.233, 0.9845], ["O", 0.0728, 0.6125, 0.3814], ["P", 0.6546, 0.2334, 0.2138], ["O", 0.5711, 0.6336, 0.2173], ["O", 0.2259, 0.5606, 0.9903], ["O", 0.0786, 0.9285, 0.1413], ["O", 0.5709, 0.9651, 0.3998], ["O", 0.7784, 0.9053, 0.2878], ["P", 0.4459, 0.2022, 0.1119], ["O", 0.7606, 0.6028, 0.2392], ["P", 0.1831, 0.0095, 0.8659], ["P", 0.3461, 0.8357, 0.3032], ["O", 0.7034, 0.1051, 0.5552], ["O", 0.2471, 0.079, 0.637], ["O", 0.3308, 0.823, 0.4205], ["P", 0.3408, 0.7225, 0.8941], ["O", 0.3736, 0.9432, 0.256], ["O", 0.4171, 0.8124, 0.8652], ["O", 0.2573, 0.9243, 0.8155], ["O", 0.1075, 0.229, 0.1476], ["O", 0.3977, 0.4414, 0.0381], ["O", 0.2093, 0.2881, 0.8892], ["O", 0.3925, 0.4938, 0.735], ["P", 0.0086, 0.9941, 0.2146], ["O", 0.4253, 0.1176, 0.4074], ["P", 0.5184, 0.5199, 0.4444], ["O", 0.1748, 0.448, 0.3285], ["O", 0.3488, 0.2086, 0.7835], ["O", 0.1983, 0.2299, 0.3583], ["O", 0.4495, 0.7634, 0.2797], ["O", 0.0947, 0.0467, 0.7859], ["O", 0.4881, 0.5266, 0.5678], ["O", 0.3548, 0.6185, 0.1378], ["O", 0.0084, 0.9651, 0.5354], ["O", 0.8885, 0.3047, 0.4417], ["O", 0.1601, 0.9463, 0.9736], ["P", 0.2742, 0.7348, 0.6464], ["P", 0.4452, 0.2058, 0.491], ["P", 0.3809, 0.5342, 0.62], ["O", 0.741, 0.1969, 0.1604], ["O", 0.6447, 0.7836, 0.3395], ["O", 0.2535, 0.2783, 0.5987], ["O", 0.4772, 0.0858, 0.1127], ["O", 0.6533, 0.2169, 0.7222], ["O", 0.6485, 0.5984, 0.0357], ["O", 0.277, 0.7646, 0.978], ["P", 0.5502, 0.7049, 0.3164], ["P", 0.307, 0.1772, 0.6564], ["O", 0.0996, 0.0697, 0.285], ["O", 0.9907, 0.9132, 0.3091], ["P", 0.2958, 0.215, 0.8962], ["O", 0.4415, 0.9961, 0.7802], ["Ta", 0.2372, 0.3544, 0.4543], ["O", 0.2609, 0.7823, 0.2122], ["O", 0.7424, 0.3017, 0.5652], ["O", 0.9792, 0.4926, 0.2491], ["O", 0.2712, 0.6954, 0.7763], ["O", 0.4014, 0.6226, 0.9395]]}, "run_times": ["r²SCAN and HSE06 on the channel's crystal in our DFT code (4 atoms): 11 s on 16 vCPUs (Intel Xeon).", "melt, quench and vibrations of the glass with PET-MAD, 6 runs (105 atoms): 1,913 to 1,965 s each on 4 vCPUs (AMD EPYC).", "r²SCAN relaxation of the glass in our DFT code, 6 runs (105 atoms): 298 to 914 s each on 16 vCPUs (AMD EPYC, Intel Xeon).", "levels of the glass in our DFT code, once with HSE06 and twice with dielectric-dependent PBE0, 6 runs (105 atoms): 235 to 437 s each on 16 vCPUs (AMD EPYC, Intel Xeon).", "melt and quench of the insulator on the channel with PET-MAD, 10 runs (282 atoms): 1,233 to 5,911 s each on 16 vCPUs (AMD EPYC).", "r²SCAN relaxation of the stack in our DFT code, 10 runs (372 atoms): 541 to 1,121 s each on 16 vCPUs (AMD EPYC, Intel Xeon)."]}